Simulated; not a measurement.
{"formula": "NiVF6", "space_group": "P-1", "property": "lattice thermal conductivity", "of": {"temperature_K": 300}, "method": {"name": "the phonons' Boltzmann equation with three-phonon, four-phonon and isotope scattering but none by spins, and wave-like tunnelling between branches, on forces from r²SCAN+U", "program": "The DFT code, phono3py 4.13 and FourPhonon 1.3, with our own scripts for the force constants", "known_error": "Our test against measurement left out runs that failed such a check."}, "notes": ["The crystal is taken as perfectly ordered, and any mixing of its elements on one kind of site, as in a solid solution, would usually lower the conductivity, and greatly if their masses differ widely.", "The forces are those of the antiferromagnetic state that was calculated, at 0 K. Heat that the spins carry is left out, and so is their scattering of phonons. That scattering would lower the lattice's part, above all where the spins are disordered. In our test at 300 K, MnF₂, MnO and MnTe, and NiO and Fe₂O₃ with a U, came out at 0.7 to 1.4 times their measured conductivities, but Cr₂O₃ at 3.4 times.", "An element's sites are numbered in the order in which the structure lists them.", "Wavevectors q are in the reciprocal axes of the conventional cell.", "The remaining notes are on the crystal's structure and ground state.", "The crystal's structure is within 0.1 Å of space group R-3.", "In our tests on five chlorides and bromides, the gap in r²SCAN with a U was up to 1.5 eV too narrow. We have tested no fluoride, whose gap may be several eV too narrow.", "r²SCAN+U can choose the wrong magnetic order, or give one to a crystal that really has none.", "With a U, an order of the d orbitals can distort a crystal far more than it really does."], "caution": "Some of these results are doubtful; see the notes after them.", "structure": {"cell": {"a": 4.961, "b": 4.977, "c": 5.298, "alpha": 89.74, "beta": 62.12, "gamma": 60.35}, "sites": [["Ni", "1a", 0, 0, 0], ["V", "1g", 0, 0.5, 0.5], ["F", "2i", 0.1201, 0.141, 0.2649], ["F", "2i", 0.1266, 0.2608, 0.7432], ["F", "2i", 0.4791, 0.3783, 0.2542]], "relaxed_in": "r²SCAN+U (U = 2.4 eV on Ni and 1 eV on V)", "starting_structure": "a calculated one, made by putting other elements into a structure from the Materials Project or the Crystallography Open Database and relaxing it with the learned potential PET-OMat"}, "values": {"conductivity_W_per_m_K": null}, "ground_state": {"method": "r²SCAN+U", "program": "dft", "energy_above_hull_meV_per_atom": 0, "magnetic_order": "antiferromagnetic"}, "notes_on_the_results": {"notes": ["Those differ slightly, which adds to the error of any difference between the runs, and can by itself fail a check.", "The conductivity isn't settled, since the fitted force constants miss the cubic forces by 26.0%, where the limit is 25%. That is a failure of the fit, which in a magnet or a metal can come of the electrons changing their state as the atoms move.", "The solution itself came to 5.76 W/(m K), as a mean over directions. That and the figures below may be far off, and count as no values. The force constants were fitted to the forces in 86 randomly displaced supercells, with Born charges found by perturbation theory with PBEsol+U, on the crystal as relaxed in that, with a U of 6.2 eV on Ni and 2.4 eV on V.", "By direction, the solution came to 4.71 W/(m K) along a, 5.48 along b and 6.66 along c, and its principal values are 4.67, 5.39 and 7.23. The lowest lies 13° from a.", "The heat capacity is 2.82 MJ/(m³ K). In displacements as large as classical thermal motion's, the cubic forces are 19% of the harmonic ones. The strongest bonds set that figure, which says little of a loosely held atom. Over all the modes, most of which carry little heat, the phonons' widths are on average 2.8% of their frequencies. Four-phonon collisions make 10% of the scattering of those that carry the heat.", "Half of the heat is carried by phonons below 74 cm⁻¹, and nine tenths below 248, in a spectrum that reaches 722. Half is carried by free paths of over 15 nm, in modes that hold 2.3% of the heat capacity. Half is carried by phonons that are faster than 2.9 km/s, and half by those that live longer than 4.6 ps. These medians follow whichever modes still carry the heat, so more scattering can raise them.", "By frequency, in steps of 50 cm⁻¹ from zero, the shares of the heat are 28, 43, 11, 5, 3, 2 and 3%, with 5% above 350. By branch, counted from the lowest at each wavevector, the first 6 carry 34, 29, 17, 2, 2 and 2%, and the other 18 together 15%.", "These are the 8 modes with the largest shares of the heat on this mesh of 1,331 wavevectors, each with its number of equivalent wavevectors, its frequency, speed and lifetime, and their joint share: branch 3 at q = (0, 0, 1/11), ×2, 35 cm⁻¹, 5.2 km/s, 30 ps, 1.7%; branch 2 at q = (0, 1/11, −1/11), ×2, 21 cm⁻¹, 2.6 km/s, 80 ps, 1.1%; branch 3 at q = (1/11, 0, 1/11), ×2, 30 cm⁻¹, 5.0 km/s, 20 ps, 1.1%; branch 3 at q = (1/11, 1/11, 0), ×2, 30 cm⁻¹, 4.2 km/s, 28 ps, 1.1%; branch 1 at q = (1/11, 1/11, 1/11), ×2, 18 cm⁻¹, 2.3 km/s, 86 ps, 0.9%; branch 2 at q = (0, 1/11, 0), ×2, 28 cm⁻¹, 4.5 km/s, 19 ps, 0.9%; branch 1 at q = (0, 1/11, −1/11), ×2, 19 cm⁻¹, 2.5 km/s, 66 ps, 0.8%; branch 2 at q = (1/11, 1/11, 1/11), ×2, 22 cm⁻¹, 2.7 km/s, 52 ps, 0.8%. The modes nearest Γ also stand for the longer waves that the mesh misses, so their shares, and those of the lowest frequencies, depend on the mesh.", "It would be 11% higher without four-phonon scattering, the same with one isotope of each element, and 1% lower by relaxation times, which treat every collision as resisting the flow. Tunnelling between modes gives 7% of it, or 0.43 W/(m K), which is left out of the shares of the heat above. Our own correction for the longest sound waves, which phono3py's mesh samples poorly, gives 8% of the conductivity. In grains of 100 nm, whose walls scatter every phonon, it is 4.70 W/(m K), or 82% as much. That includes 0.43 W/(m K) of tunnelling, which was calculated again with the walls' scattering added to the modes' widths. Of the heat in those grains, tunnelling aside, half is carried below 84 cm⁻¹ and nine tenths below 295, and the lowest three branches carry 74%. With tunnelling, the conductivity within such a grain is 3.94 W/(m K) along a, 4.42 along b and 5.32 along c. Tunnelling isn't calculated again for the mean values without four-phonon scattering and with one isotope of each element, but is held at 0.43 W/(m K).", "By the fitted force constants, the lowest optical mode at Γ is 121 cm⁻¹, with 100% of its kinetic energy on F (52% on F3 and 38% on F1); and the lowest mode of the waves that double the cell, at q = (1/2, 1/2, 1/2), is 76 cm⁻¹, with 42% of its kinetic energy on F (21% on F2 and 20% on F3), 33% on Ni and 25% on V. A mode can be low because its atoms are heavy, so these shares needn't show which atom is held most loosely.", "A separate calculation of its harmonic spectrum, by frozen waves, found no imaginary mode at its own wavevectors.", "The remaining notes are on the crystal's structure and ground state.", "The crystal's relaxation began in space group R-3 with 8 atoms in the primitive cell, and didn't keep that symmetry."]}, "run_times": {"this_property": ["Drawing of randomly displaced supercells: 1 s on 4 vCPUs (AMD EPYC).", "r²SCAN+U single point, 88 runs (spin-polarised): from 29 s (48 atoms, 12 k-points) to 8.2 min (80 atoms, 18 k-points) on 16 vCPUs, summing to 3.1 h.", "r²SCAN+U single point (64 atoms, 12 k-points, spin-polarised): 34 min on 16 vCPUs (AMD EPYC).", "r²SCAN+U single point (80 atoms, 12 k-points, spin-polarised): 18 min on 32 vCPUs (AMD EPYC).", "r²SCAN+U single point, with its SCF unconverged (80 atoms, 12 k-points, spin-polarised): 19 min on 16 vCPUs (AMD EPYC).", "PBEsol+U single point, 4 runs (16 atoms, spin-polarised): from 6 s (24 k-points, light settings) to 19 s (60 k-points) on 4 vCPUs (AMD EPYC), summing to 43 s.", "PBEsol+U single point (16 atoms, 200 k-points, spin-polarised): 17 s on 16 vCPUs (AMD EPYC).", "PBEsol+U search for the lowest filling of the orbitals, 2 runs (16 atoms, 18 k-points, spin-polarised, light settings): 6 to 43 s each on 4 vCPUs (AMD EPYC).", "PBEsol+U relaxation (16 atoms, 60 k-points, spin-polarised, 10 steps): 18 s on 16 vCPUs (AMD EPYC).", "PBEsol+U single point with band energies, 2 runs (16 atoms, 200 k-points, spin-polarised): 14 s (bands at 14 k-points) and 23 s (bands at 134 k-points) on 16 vCPUs (AMD EPYC).", "PBEsol+U DFPT permittivity and Born charges with their ground state (16 atoms, 108 k-points, further k-points of its own for the field's response, spin-polarised): 65 s on 16 vCPUs (AMD EPYC).", "phono3py and FourPhonon, phonon Boltzmann transport with three-phonon scattering and randomly sampled four-phonon processes, after a fit of force constants to given forces (8 atoms, 1,331 three-phonon q-points): 9.1 min on 16 vCPUs (AMD EPYC).", "Together these used 77 vCPU-hours."]}}